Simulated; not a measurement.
{"subject": "Segregation of N as an interstitial to the coincidence interface of Si-terminated NiSi2(111) with O-terminated α-quartz SiO2(0001)", "series": ["Guests as interstitials at the coincidence interface of Si-terminated NiSi2(111) with O-terminated α-quartz SiO2(0001), in which the guest changes", "N as an interstitial at the interfaces of NiSi2 (fluorite), in which the other material or the faces that meet changes"], "method": "Plane-wave PAW r²SCAN, at a cutoff of 540 eV, with no spin–orbit coupling, zero-point energy or entropy. The periodic cell has 179 sites and one guest for every 0.88 nm² of the interface, 10.1 Å from its images. Its size is fixed, and its second interface, whose atoms are held, is 16.6 Å away across the NiSi2. The learned potential PET-MAD proposed forms at the interface from 66 starts. r²SCAN relaxed 6 of those forms, mostly the likeliest to be lowest. The perfect crystal, in a cell of 96 sites, was searched likewise. The potential also started the guest on the host's sites, with that atom pushed into a hole or onto the face, and in further holes. Forms that DFT found lower from those are included. Throughout, the perfect crystal included, the guest is an added atom. It may prefer another sort of site, which isn't compared here. A guest beside a vacancy wasn't tried, and a large one may lie lower there. Nor was it tried on the sites of the SiO2 or inside that, where it may lie lower. Relaxations ran to 0.015 eV/Å, looser than the program's default, on 4 k-points with a Gaussian smearing of 0.25 eV. Each energy is a single point on 24 k-points, at a smearing of 0.15 eV, with a search for lower electronic states, extrapolated to no smearing. In those the program solves a few k-points and interpolates to the rest, which isn't its default, and the search's trials take a coarser mesh. The other cells' meshes are about as dense. The other methods are such single points on r²SCAN's lowest structures, scaled to their own volume of NiSi2: PBEsol (510 eV, lengths × 1.0007) and RPBE (510 eV, lengths × 1.0174). Neighbours are an element's atoms up to 1.25 times as far as its nearest. A segregation energy is a form's energy less that of the guest's lowest form in the perfect crystal, so a negative one means that the interface binds it. Whether the guest would dissolve or precipitate isn't tested.", "known_errors": "In our tests on 6 cases at interfaces, twice the area moved the lowest segregation energy by 0.04 eV on average (8% of the mean size, and at most 0.11 eV), and the change in the work of separation by 0.07 eV on average (8% of the mean size, and at most 0.18 eV). Harder searches on other potentials found a form over 0.05 eV lower, in the bulk or at the interface, in none of 20 random cases, and on the faces in 4 of 20. None of those tests had a compound wire or SiO2. An added guest in a conducting compound has many forms. ", "lab_check": "Too few measurements could be compared to pass or fail our segregation energies at interfaces. Against the only one, a loosely measured enthalpy at Al's interface with Al₂O₃, r²SCAN bound the guest too weakly, by 57% of the measured size.", "clean_interface": {"method": "r²SCAN", "surface_cells_of_wire_and_partner": [7, 4], "angle_between_their_shortest_lattice_vectors_deg": 19.1, "wire_strain_percent": 0, "partner_principal_strains_percent": [2.4, 2.4], "wire_thickness_A": 16.6, "partner_thickness_A": 10.9, "wire_atoms_in_a_full_layer": 21, "wire_atoms_added_at_the_interface": 6, "wires_outer_layers": [{"atoms": 27, "spacing_from_the_partners_first_layer_A": 3.17}], "pairs_across_the_interface": {"Ni-O": {"shortest_A": 3.16}, "Ni-Si": {"shortest_A": 3.82}, "Si-O": {"shortest_A": 1.61, "within_2.12_A": {"pairs_per_nm2": 9.1, "mean_A": 1.64}}, "Si-Si": {"shortest_A": 3.04}}, "a_layer_of_the_wire": "It has 3 planes, over which its values are means. The outermost plane is 1.77 Å from the partner's first layer.", "work_of_separation_J_m2": 5.64, "parted_face": "The faces keep the interface's own arrangement or number of atoms, so they aren't both perfect.", "work_of_adhesion_against_a_perfect_face_J_m2": 4.92, "work_of_parting_one_layer_within_the_wire_J_m2": 2.64, "bonds_that_the_partners_bare_face_formed_A": {"O-O": [1.61, 1.61, 1.61, 1.62]}, "partner": "Every layer of it has distorted, by 0.22 to 0.83 Å.", "found_by": "learned potentials' searches over translations and the number of the wire's formula units, with the lowest forms relaxed in r²SCAN. The orientation and termination were chosen, and the interface was kept sharp.", "antisites": "The clean interface already has Ni on a site of the crystal's Si (4.9 Å from the plane). Sites here are named by their atoms in the clean cell. So a guest or vacancy in such an atom's place is really on the other sublattice, and its binding includes that antisite's removal, while the other element in its place restores the crystal's order."}, "in_the_perfect_crystal": [{"form": "interstitial", "r²SCAN": {"nearest_site_of_the_clean_cell_A": 1.4, "guest_to_neighbours_A": {"Si": [1.67, 1.67], "Ni": [1.85]}, "guest_Voronoi_volume_A3": 11.2, "largest_move_of_the_host_A": 0.4, "guest_Bader_charge_e": -2.07}}, {"form": "interstitial", "r²SCAN": {"nearest_site_of_the_clean_cell_A": 1.32, "guest_to_neighbours_A": {"Si": [1.72, 1.78, 1.92], "Ni": [1.91]}, "guest_Voronoi_volume_A3": 9.9, "largest_move_of_the_host_A": 0.51, "guest_Bader_charge_e": -2.24, "above_the_lowest_eV": 0.18}}], "at_the_interface": [{"form": "interstitial, 0.5 Å from the plane", "such_places_per_nm2": 1.14, "r²SCAN": {"nearest_site_of_the_clean_cell_A": 1.23, "guest_to_neighbours_A": {"Si": [1.73, 1.75, 1.78]}, "guest_Voronoi_volume_A3": 12.4, "largest_move_of_the_host_A": 0.52, "guest_Bader_charge_e": -2.36, "segregation_energy_eV": -2.7}}, {"form": "interstitial, 0.7 Å from the plane", "such_places_per_nm2": 1.14, "r²SCAN": {"nearest_site_of_the_clean_cell_A": 1.84, "guest_to_neighbours_A": {"Si": [1.66, 1.69], "Ni": [2.24]}, "guest_Voronoi_volume_A3": 16.3, "largest_move_of_the_host_A": 1.22, "guest_Bader_charge_e": -2.09, "segregation_energy_eV": -2.44}}, {"form": "interstitial, 0.9 Å from the plane", "such_places_per_nm2": 1.14, "r²SCAN": {"nearest_site_of_the_clean_cell_A": 1.68, "guest_to_neighbours_A": {"Si": [1.66, 1.69], "Ni": [2.03]}, "guest_Voronoi_volume_A3": 16.2, "largest_move_of_the_host_A": 0.35, "guest_Bader_charge_e": -2.09, "segregation_energy_eV": -2.33}}, {"form": "interstitial, 1.0 Å from the plane", "such_places_per_nm2": 1.14, "r²SCAN": {"nearest_site_of_the_clean_cell_A": 1.31, "guest_to_neighbours_A": {"Si": [1.68, 1.69], "Ni": [2.12]}, "guest_Voronoi_volume_A3": 15.8, "largest_move_of_the_host_A": 0.4, "guest_Bader_charge_e": -2.08, "segregation_energy_eV": -2.32}}, {"form": "interstitial, 0.4 Å from the plane, towards the SiO2", "such_places_per_nm2": 1.14, "r²SCAN": {"nearest_site_of_the_clean_cell_A": 1.58, "guest_to_neighbours_A": {"Si": [1.65, 1.68], "Ni": [2.02]}, "guest_Voronoi_volume_A3": 11.7, "largest_move_of_the_host_A": 0.59, "guest_Bader_charge_e": -2.16, "segregation_energy_eV": -2.15}}, {"form": "interstitial, 1.0 Å from the plane", "such_places_per_nm2": 1.14, "r²SCAN": {"nearest_site_of_the_clean_cell_A": 1.94, "guest_to_neighbours_A": {"Si": [1.69, 1.71], "Ni": [2.05]}, "guest_Voronoi_volume_A3": 14.2, "largest_move_of_the_host_A": 0.61, "guest_Bader_charge_e": -2.04, "segregation_energy_eV": -1.97}}], "lowest_form": {"segregation_energy_eV": {"r²SCAN": -2.7, "PBEsol": -2.53, "RPBE": -2.33}, "agreement": "The methods agree on the sign. In r²SCAN, PBEsol and RPBE the interface binds the guest. They span 0.37 eV, or 14% of the largest."}, "cohesion": {"method": "The cell is parted between its two materials by 13 Å of vacuum, with a dipole correction, and relaxed. The change in the work of separation is the guest's energy on the faces less that in its lowest form at the interface (Rice and Wang's measure), so a positive one strengthens it and a negative one embrittles it. This is ideal brittle parting, with no plasticity, and it matters only as far as the guest gathers there. r²SCAN relaxed 7 of the potential's forms on the faces. The two materials stay joined at the cell's second interface.", "lab_check": "This sort missed its lab check, of the sign of a guest's effect on adhesion. With the guest in the lowest form that counted on either face, r²SCAN (in some cases r²SCAN+rVV10) had the right sign in 12 of 13 cases where it lowers a measured adhesion, and in 6 of 11 where it raises one (3 of 11 before we found values on oxides' faces unsound, and stopped counting them). With the guest kept on the wire's face those were 9 of 13 and 9 of 11. Most of the measurements are loose, and a bare face can be far more reactive than a real one.", "doubts": ["The bare oxygen-rich face is far more reactive than a real one, and the lowest way of pairing its oxygens wasn't searched for.", "Some of these results are doubtful; see the notes after them."], "with_the_guest_on_the_face_of_the_wire": {"form": "added, 0.2 Å beneath the outermost plane of the face of NiSi2, with an atom or more of the host on another's site", "r²SCAN": {"site_without_the_guest": {"neighbours": "4 Si at a mean 2.41 Å and 1 Ni at a mean 2.61 Å"}, "guest_to_the_pushed_atom_A": 1.79, "guest_off_that_site_A": 1.06, "guest_to_neighbours_A": {"Si": [1.77, 1.78, 1.79]}, "largest_move_of_the_host_but_for_the_pushed_atom_A": 2.16, "guest_Bader_charge_e": -2.3, "change_in_work_function_eV": 0.01, "segregation_energy_eV": -2.43}, "change_in_work_of_separation_eV_per_guest": {"r²SCAN": 0.27, "PBEsol": 0.36, "RPBE": 0.2}, "at_this_coverage": {"r²SCAN": {"J_m2": 0.05, "percent_of_the_clean_work": 0.9}}, "agreement": "The methods agree on the sign. In r²SCAN, PBEsol and RPBE it raises the work of this parting, which may not be the easiest. They span 0.16 eV, or 44% of the largest."}, "with_the_guest_on_the_face_of_the_other_material": "No value is given. That parting may be the easier one.", "notes_on_the_results": {"doubts": ["A form that counts on the faces moves three or more of the host's atoms by over 0.6 Å in this narrow cell, so its energy may depend on the coverage. ", "The clean NiSi2 parts more easily within itself, so this isn't where the joint would break, and its own atoms may also gain by staying on the other face."]}}, "structure": {"about": "The lowest form at the interface, relaxed in r²SCAN, in Å, from the guest outwards. The interface is normal to z.", "cell": [[9.52, 3.298, 0.0], [-7.616, 6.596, 0.0], [-0.195, -0.336, 27.53]], "atoms": "N 0.00 0.00 0.00; Si -0.69 -1.49 0.52; Si -1.23 1.23 -0.18; Si 0.77 0.32 -1.57; O 0.46 -2.27 1.35; O -1.97 -1.08 1.51; O 2.71 0.79 1.29; Ni -1.03 1.61 -2.47; Ni 0.89 -1.79 -2.49; O 1.00 2.87 1.27; Si -1.06 -2.72 -1.52; O 0.80 0.91 3.09; Si -1.06 -0.65 -3.07; Si -2.92 0.46 -1.51; Si -0.46 3.26 0.63; Si 1.82 1.80 2.20; Si -2.87 -0.03 2.38; O -1.85 0.88 3.25; Ni 2.66 1.56 -2.40; O -3.73 1.06 1.53; Si 2.76 -0.65 -3.08; Si 2.73 -2.79 -1.58; Si 0.83 2.73 -3.09; Ni -3.05 -1.66 -2.38; Si -0.96 3.81 -1.61; Si -0.48 1.09 4.08; Si 0.82 -3.58 2.23; Si 4.19 0.91 0.61; Si 4.57 0.37 -1.65; O 1.84 -3.11 3.37; O 2.88 2.61 3.15; O -0.57 -4.07 2.89; Si -3.11 2.54 -3.10; Si 0.82 -1.72 -4.71; Si -1.04 1.62 -4.70; Si -4.98 1.09 0.46; Ni -5.04 -0.71 -0.82; Si 1.02 -4.01 -3.12; O -3.94 -0.86 3.26; O -0.50 0.03 5.30; O -0.35 2.60 4.65; O 5.15 -0.01 1.56; Ni -4.86 1.58 -1.83; O -1.46 -2.34 4.74; Ni 4.67 -1.81 -2.36; Ni -1.10 -0.58 -5.42; O 4.26 -2.14 2.94; Si 2.74 1.54 -4.65; Si -2.99 -1.70 -4.64; Si 3.20 -2.60 4.06; Si -1.56 -3.84 4.15; Si -4.93 -0.46 -3.19; O 2.91 -1.31 4.99; Ni 2.75 -0.67 -5.44; Ni 0.90 2.71 -5.45; Si -1.10 -1.32 5.94; Si 5.54 -1.29 2.46; Si 0.85 0.48 -6.14; O 4.07 1.11 4.95; O -6.17 1.86 1.28; Ni 0.75 -3.87 -5.49; Ni -2.88 2.74 -5.47; Ni -4.88 1.56 -4.44; Si 0.87 4.89 -4.62; Si -5.33 -0.81 4.12; Si 4.66 -1.73 -4.63; Si -3.07 0.54 -6.09; Si 3.51 -0.10 5.87; Si 0.17 3.57 5.84; Si -1.09 -2.78 -6.17; O -3.88 2.76 4.96; O 6.46 -2.31 1.64; Si -6.89 0.43 -1.56; O 2.25 0.42 6.74; O 0.05 -1.96 6.85; Si 6.57 -0.58 -2.97; Si 2.74 -2.93 -6.09; Si -1.02 3.81 -6.15; O -2.42 -1.04 6.85; O -5.28 0.47 5.08; Ni -4.89 -0.74 -5.49; O 1.39 2.90 6.67; O 6.42 -0.78 3.72; Si 4.65 0.42 -6.16; Si -4.70 1.73 5.92; Si -1.08 -0.60 -7.72; O -1.12 3.89 6.73; O 1.66 -4.07 6.55; Si 1.60 1.60 7.62; O -3.71 1.22 7.08; Si 2.76 -0.65 -7.73; Si 0.88 2.71 -7.73; Si 0.89 -3.11 7.59; O 0.12 1.29 8.19; O 4.74 -0.64 6.77; Ni 6.57 -0.61 -5.37; Ni 0.86 0.49 -8.46; Si -3.16 -0.05 7.91; Si -2.96 2.68 -7.74; Si 0.84 -3.91 -7.75; Ni 8.54 -1.63 -2.35; O 1.98 -2.32 8.48; Ni -1.07 -2.79 -8.51; Ni -2.96 0.48 -8.51; Si -6.68 0.54 -6.11; Si -4.87 -0.61 -7.75; O -2.13 0.39 9.07; O -0.14 -4.04 8.41; Ni -1.05 3.80 -8.48; Ni 2.75 -2.83 -8.52; O 2.61 1.82 8.85; Si -1.04 1.60 -9.24; Si 0.84 -1.70 -9.25; Si -0.77 1.11 9.53; Si 5.63 -1.69 7.63; Ni 4.67 0.48 -8.48; O -4.42 -0.74 8.68; Si 2.76 1.58 -9.24; Si -2.97 -1.71 -9.30; O 4.62 -2.69 8.43; O 8.36 -1.63 5.26; Si 6.57 -0.61 -7.70; Si 3.34 -2.33 9.35; Si -1.45 -4.17 9.35; O 0.17 0.17 10.48; Si 4.66 -1.71 -9.26; Si 0.85 4.90 -9.28; Si -4.86 1.58 -9.29; O 3.75 -0.89 9.96; O -1.20 2.46 10.33; Si 0.88 0.49 -10.80; O 6.67 -0.82 8.52; Ni -6.76 0.50 -8.52; O -1.40 -2.95 10.42; O 0.51 4.31 10.12; Si -1.05 -2.80 -10.84; Si -2.93 0.47 -10.85; Si -5.65 -0.97 9.69; O 3.06 -3.37 10.57; Si -1.04 3.81 -10.82; Si 2.76 -2.82 -10.86; Ni -1.00 1.60 -11.53; Ni 0.86 -1.69 -11.56; Si 4.67 0.49 -10.82; O 4.35 1.32 10.92; Si -0.46 3.60 11.28; Ni 2.77 1.59 -11.53; Si 0.63 0.20 12.07; Ni -2.95 -1.75 -11.62; Si 4.26 -0.30 11.42; O -6.20 0.32 10.51; Si -1.05 -0.60 -12.33; Si -1.28 -3.11 12.06; Ni 4.66 -1.68 -11.55; Ni 0.84 4.91 -11.58; Si -3.08 0.19 12.28; Ni -4.84 1.56 -11.62; Si 2.76 -0.59 -12.40; Si 0.89 2.70 -12.41; Si 2.58 -3.16 12.14; Si -6.77 0.50 -10.86; Si -2.90 2.72 -12.29; Si 0.85 -3.89 -12.36; Ni -1.26 -0.96 12.99; Ni 0.76 2.43 12.86; Ni 2.55 -0.89 12.88; Si -4.86 -0.66 -12.41; Ni 0.64 -4.18 12.94; Ni -3.17 2.32 13.06; Si 0.67 -2.00 13.50; Si -1.17 1.30 13.56; Ni -5.03 -0.96 12.89; Si -6.89 0.31 12.03; Si 2.59 1.26 13.58; Si -3.17 -2.17 13.49; Si 6.54 -0.64 -12.53; Ni 6.28 -1.09 12.65; Si 0.64 4.61 13.55; Si 4.44 -2.07 13.56; Si -5.09 1.24 13.52"}, "run_times": ["relaxations with the learned potential PET-MAD, which propose the guest's sites, 4 runs (96 to 179 atoms): 152 to 1,502 s each on 16 vCPUs (AMD EPYC, Intel Xeon).", "r²SCAN relaxation, 16 runs (96 to 180 atoms): 104 to 2,221 s each on 8 vCPUs (AMD EPYC, AMD EPYC 9755, Intel Xeon).", "r²SCAN single point, with a search for lower electronic states, in the DFT code, 3 runs (96 to 97 atoms): 373 to 524 s each on 8 vCPUs (AMD EPYC).", "PBEsol stresses of the perfect crystal, for its lattice, in the DFT code (3 atoms): 6 s on 16 vCPUs (AMD EPYC).", "PBEsol single point, with a search for lower electronic states, in the DFT code, 2 runs (96 to 97 atoms): 259 to 288 s each on 8 vCPUs (AMD EPYC, Intel Xeon).", "RPBE stresses of the perfect crystal, for its lattice, in the DFT code (3 atoms): 6 s on 16 vCPUs (AMD EPYC).", "RPBE single point, with a search for lower electronic states, in the DFT code, 2 runs (96 to 97 atoms): 354 to 368 s each on 8 vCPUs (AMD EPYC, Intel Xeon).", "r²SCAN single point, with a search for lower electronic states, in the DFT code, 8 runs (179 to 180 atoms): 581 to 3,480 s each on 16 vCPUs (AMD EPYC, Intel Xeon).", "PBEsol single point, with a search for lower electronic states, in the DFT code, 3 runs (179 to 180 atoms): 385 to 1,010 s each on 16 vCPUs (AMD EPYC, Intel Xeon).", "RPBE single point, with a search for lower electronic states, in the DFT code, 3 runs (179 to 180 atoms): 394 to 550 s each on 16 vCPUs (AMD EPYC, Intel Xeon).", "r²SCAN relaxation, 10 runs (179 to 180 atoms): 273 to 1,052 s each on 16 vCPUs (AMD EPYC, Intel Xeon, Intel Xeon 6975P-C).", "r²SCAN relaxation, 5 runs (179 to 180 atoms): 19 to 32 s each on one H100.", "r²SCAN single point, with a search for lower electronic states, in the DFT code, 2 runs (180 atoms): 65 to 67 s each on one H100.", "PBEsol single point, with a search for lower electronic states, in the DFT code, 2 runs (180 atoms): 31 to 32 s each on one H100.", "RPBE single point, with a search for lower electronic states, in the DFT code, 2 runs (180 atoms): 34 to 36 s each on one H100."]}